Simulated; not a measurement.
{"formula": "AgNiF5", "space_group": "C2/c", "property": "relaxed structure and formation energy", "method": {"name": "r²SCAN+U (U = 2.4 eV on Ni)", "program": "dft", "known_error": "On oxides and halides with a U in our tests, it missed measured formation enthalpies by 0.03 eV per atom and volumes by 1% on average. Its competing phases and elements may have used any of our builds. Put on one zero, their energies agreed within 0.13 meV per atom in nine of ten, but about one magnetic run in fifty ended in another state."}, "notes": ["A learned potential took the relaxation's first steps, and DFT finished it. No distortion of lower symmetry was looked for, except any that an order of spins or orbitals brings, so the crystal may be unstable against one.", "The energies of the metals with a U, and of O₂, F₂ and Cl₂, each have a shift that is fitted to measured formation enthalpies.", "In our tests on fluorides of Cr and Co, the method favoured the metal's higher valence by about 0.2 eV per metal atom, which bears on the energy above the hull.", "A label such as F1 counts that element's sites, in the structure's order.", "The formation energy is relative to fcc Ag, Ni's fitted energy and F₂'s fitted energy.", "A non-collinear magnetic order, of which none was calculated, may be lower.", "Its gap is called direct or indirect in the zone of the magnetic cell, which is twice as large as the crystal's primitive cell and folds its bands.", "In our tests on five chlorides and bromides, the gap in r²SCAN with a U was up to 1.5 eV too narrow. We have tested no fluoride, whose gap may be several eV too narrow.", "r²SCAN+U can choose the wrong magnetic order, or give one to a crystal that really has none."], "caution": "Some of these results are doubtful; see the notes after them.", "structure": {"cell": {"a": 7.083, "b": 7.5, "c": 7.498, "beta": 112.05}, "sites": [["Ag", "4a", 0, 0, 0], ["Ni", "4b", 0, 0.5, 0], ["F", "4e", 0, 0.4412, 0.25], ["F", "8f", 0.0374, 0.2483, 0.9493], ["F", "8f", 0.1996, 0.0503, 0.3827]], "relaxed_in": "r²SCAN+U (U = 2.4 eV on Ni)", "before_relaxation": {"source": "a calculated one, made by putting other elements into a structure from the Materials Project or the Crystallography Open Database and relaxing it with the learned potential PET-OMat", "space_group": "C2/c", "cell": {"a": 7.198, "b": 7.687, "c": 7.67, "beta": 111.46}, "sites": [["Ag", "4a", 0, 0, 0], ["Ni", "4b", 0, 0.5, 0], ["F", "4e", 0, 0.4547, 0.25], ["F", "8f", 0.0377, 0.2453, 0.9584], ["F", "8f", 0.1996, 0.0478, 0.3856]]}}, "values": {"formation_energy_eV_per_atom": -1.654, "energy_above_hull_meV_per_atom": 19, "band_gap_eV": 0.76, "gap_is_direct": true, "least_direct_gap_eV": 0.76, "density_g_per_cm3": 4.71, "volume_Å3_per_atom": 13.18, "magnetic_order": "antiferromagnetic", "kind_of_order_is_decided_in_this_method": true, "net_moment_μB_per_formula_unit": 0.0, "dimensions_of_bonding": 3, "is_polar": false, "nearest_neighbours_Å": {"Ni–F": 1.93, "Ag–F": 1.94}, "neighbours": {"Ag": "6 F (2 at 1.94, 2 at 1.96 and 2 at 2.71 Å) [AgF₄ square, angles 86 to 94°]", "Ni": "6 F (2 at 1.93, 2 at 1.96 and 2 at 2.01 Å) [NiF₆ octahedron, angles 86 to 94°]", "F1": "2 Ni at 1.93 Å (154° apart)", "F2": "1 Ag at 1.94 Å and 1 Ni at 1.96 Å (Ag–F–Ni 148°)", "F3": "2 Ag at 1.96 and 2.71 Å and 1 Ni at 2.01 Å"}, "shortest_distances_of_other_pairs_Å": {"Ag–Ni": 3.54, "Ag–Ag": 3.75, "Ni–Ni": 3.75}, "lowest_mixture_of_other_formulas": [{"formula": "Ag2NiF8", "space_group": "P2_1/c", "share_of_atoms": 0.786, "formation_energy_eV_per_atom": -1.499, "structure_is_by_analogy": true}, {"formula": "NiF2", "space_group": "P4_2/mnm", "share_of_atoms": 0.214, "formation_energy_eV_per_atom": -2.309, "structure_is_from": "the Materials Project"}], "energy_above_that_mixture_meV_per_atom": 19}, "notes_on_the_results": {"notes": ["The hull is built from a list of measured and predicted phases of these elements, in the same method. Most of those were relaxed by a learned potential and then loosely by DFT, which in a few left the potential's cell as it was. Where a further search of such a phase's structure and magnetic order ended lower and lowers the hull, that result counts.", "Through its 6 F, Ag shares edges with 2 Ag, and corners with 6 Ni. Through its 6 F, Ni shares corners with 6 Ag and 2 Ni (Ni–F–Ni 154°).", "Another structure of this formula, one from OQMD in space group P-1, lies 1 meV per atom below the crystal, which counts as a tie, and has nearly the same volume.", "Occupations of the d shells' natural orbitals, out of 1 for each spin, with U = 2.4 eV on Ni: Ni, majority 1.00 × 3, 0.97, 0.95 and minority 1.00, 0.98, 0.97, 0.13, 0.10."]}, "run_times": {"relaxation_and_ground_state": ["r²SCAN+U single point, 5 runs (14 atoms): from 15 s (45 k-points, spin-polarised) to 29 s (96 k-points, spin-polarised, light settings) on 4 vCPUs (AMD EPYC), summing to 92 s.", "r²SCAN+U single point, 18 runs: from 8 s (14 atoms, 128 k-points, spin-polarised, light settings) to 2.0 min (56 atoms, 60 k-points, spin-polarised) on 16 vCPUs (AMD EPYC), summing to 8.6 min.", "r²SCAN+U search for the lowest filling of the orbitals (14 atoms, 12 k-points, spin-polarised, light settings): 31 s on 4 vCPUs (AMD EPYC).", "r²SCAN+U relaxation, 4 runs: from 16 s (14 atoms, 96 k-points, 8 steps) to 36 s (28 atoms, 120 k-points, spin-polarised, 4 steps) on 16 vCPUs (AMD EPYC), summing to 99 s.", "r²SCAN+U single point with band energies, 2 runs (28 atoms, 120 k-points, spin-polarised): 32 s (bands at 30 k-points) and 63 s (bands at 122 k-points) on 16 vCPUs (AMD EPYC).", "Together these used 3.3 vCPU-hours."]}}